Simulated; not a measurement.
{"fragment": "CH2CHOH", "formula": "C2H4O", "face": "Pt(111)", "about": "Part of a network of reactions for the thermal atomic layer deposition of Pt on itself. The slab was cut from the crystal at rev-vdW-DF2's lattice (a = 3.954 Å), and is 6.8 Å thick, with its lowest 50% of atoms held. In rev-vdW-DF2's tests of this slab with Cl, CO and an adatom, a finer k-mesh than the energies' moved an energy of adsorption by up to 0.02 eV (1.5%), a wider cell (where the site was the same) by 0.03 eV (1.7%), and more held layers by 0.04 eV (2.7%), where the percentages are of those energies' mean size.", "method": "Plane-wave PAW DFT. rev-vdW-DF2 made the structures and vibrations, from starts that learned potentials proposed, and r²SCAN+rVV10, optB88-vdW and RPBE are single points on those structures. optB88-vdW is close kin to rev-vdW-DF2, so their agreement shows little, and RPBE has no dispersion, so it binds large fragments too weakly. A star marks what is adsorbed. Each fragment is alone in its cell on a clean face, where a film that grows is crowded and rough. Energies are electronic, with no zero-point energy unless they say so. The slab is Pt76, with its lowest 38 atoms held, in a cell of 1.29 nm² by 22.5 Å, with a dipole correction. Its k-mesh is 2×2 shifted for structures and 3×3 shifted for energies, which are extrapolated from a Gaussian smearing of 0.2 eV. Each energy had a search for lower electronic states. rev-vdW-DF2's also tested for a magnet, and the other methods have spin only where it found one. Free molecules and solids were relaxed in rev-vdW-DF2 too, in cells and meshes of their own, and each method has one cutoff for them and the slab. Atoms count as bonded within 1.22 times the sum of their covalent radii plus 0.1 Å, and hollows of different stacking aren't told apart. Wavenumbers are with the slab held still, so by the reduced mass the stretch of a bond to one of its atoms is too low, by up to about half where that atom is much the lighter.", "search": "The learned potential PET-MAD relaxed 112 starts, which were made by docking it at random sites. It then tried 64 changes to the lowest. Another learned potential relaxed 144 more starts. DFT relaxed 5 of the proposed structures.", "known_errors": ["Against 9 binding energies of H, O and small molecules on Ru, Rh and Ir, derived from measurements, the mean absolute error was 0.33 eV (29% of the mean size) in rev-vdW-DF2, 0.49 (43%) in r²SCAN+rVV10, 0.33 (29%) in optB88-vdW and 0.29 (25%) in RPBE. In rev-vdW-DF2, all of them were too strong. RPBE's error is mostly that of NH₃ and two alkanes, which it binds too weakly or not at all. In rev-vdW-DF2, 7 differences between them of over 0.2 eV (0.61 on average) were 25% off, and 100% had the right sign. So rev-vdW-DF2 missed our pass mark (0.2 eV and 25%, with differences under 50% off and 85% right in sign). Trends between faces are barely tested. No measured case had a halogen, a precursor or a large ligand, or was on Mo or a compound.", "A random 75 early fragments were searched again, about three times as hard and from another seed. In rev-vdW-DF2 that found a state over 0.1 eV lower (3% of a mean formation energy) in 6 of them, by at most 0.8 eV. The larger ones among them had had about 50 to 65 starts on PET-MAD, where later ones have 112."], "adsorption_energy_eV": {"reaction": "CH2CHOH(g) → CH2CHOH*", "rev-vdW-DF2": -1.51, "r²SCAN+rVV10": -1.8, "optB88-vdW": -1.49, "RPBE": -0.59, "range": "1.21 eV, 90% of their mean size (0.31 eV without RPBE)", "signs": "agree"}, "formation_energy_eV": {"reaction": "2 CH4(g) + H2O(g) → CH2CHOH* + 3 H2(g)", "rev-vdW-DF2": 1.44, "r²SCAN+rVV10": 1.47, "optB88-vdW": 1.42, "RPBE": 2.57, "range": "1.15 eV, 67% of their mean size (0.05 eV without RPBE)", "signs": "agree"}, "desorption": {"about": "Whole, by detailed balance with an ideal gas, assuming that every collision sticks with no barrier, on 15 sites a nm². It may react sooner. The adsorbate's atoms vibrate harmonically on a rigid slab, with imaginary modes and those under 50 cm⁻¹ raised to that, which understates the entropy of what is loosely bound.", "°C": [200, 300, 400], "rev-vdW-DF2_zero_point_change_on_adsorbing_eV": 0.04, "free_energy_of_adsorption_at_10_Pa_eV": {"rev-vdW-DF2": [-0.19, 0.07, 0.34], "r²SCAN+rVV10": [-0.49, -0.22, 0.04], "optB88-vdW": [-0.17, 0.1, 0.36], "RPBE": [0.73, 0.99, 1.26]}, "log10_rate_constant_per_s": {"rev-vdW-DF2": [2.0, 4.7, 6.5], "r²SCAN+rVV10": [-1.1, 2.1, 4.3], "optB88-vdW": [2.3, 4.9, 6.7], "RPBE": [11.8, 12.8, 13.4], "range": [12.9, 10.7, 9.1], "range_without_RPBE": [3.4, 2.8, 2.4]}}, "in_rev-vdW-DF2": {"bonded": "C to 1 Pt (×2)", "bonds_to_the_slab_Å": {"C1–Pt(s)": [2.1], "C4–Pt(s)": [2.13]}, "own_bonds_Å": {"C1–H2": 1.1, "C1–H3": 1.1, "C1–C4": 1.49, "C4–H5": 1.1, "C4–O6": 1.38, "O6–H7": 0.98}, "bader_charge_e": 0.13, "bader_charges_e": {"C1": -0.05, "H2": 0.06, "H3": 0.05, "C4": 0.49, "H5": 0.06, "O6": -1.04, "H7": 0.56}, "work_function_eV": {"clean": 5.95, "with_it": 5.45}, "d_band_centre_of_the_bonded_atoms_when_clean_eV": -2.18, "largest_move_of_a_slab_atom_Å": 0.17, "wavenumbers_cm-1": "52 103 160 229 404 428 469 575 726 879 957 1026 1038 1155 1216 1339 1390 2930 2967 3044 3587", "poses_and_their_eV_above_it_on_the_structures_mesh": [["C to 1 Pt (×2)", 0.0], ["C to 1 Pt (×2)", 0.26]], "structure_Å": "C1 0.00 0.00 2.16; H2 -0.90 0.40 2.64; H3 0.28 -0.99 2.55; C4 1.12 0.97 2.20; H5 2.09 0.58 2.57; O6 0.75 2.17 2.78; H7 1.50 2.80 2.74; Pt(s) -0.53 -0.36 0.16; Pt(s) 1.67 1.29 0.16"}, "run_times": ["a search for a fragment's poses with the learned potential PET-MAD (83 atoms): 666 s on 16 vCPUs (Intel Xeon).", "relaxations with a learned potential, and not DFT (83 atoms): 19 s on one shared H100.", "rev-vdW-DF2 relaxation of a slab, 6 runs (76 to 83 atoms): 85 to 409 s each on 16 vCPUs (AMD EPYC, Intel Xeon).", "rev-vdW-DF2 single point on a slab, with a search for lower electronic states, 3 runs (76 to 83 atoms): 46 to 1,308 s each on 16 vCPUs (AMD EPYC, Intel Xeon).", "r²SCAN+rVV10 single point on a slab, with a search for lower electronic states, 2 runs (76 to 83 atoms): 208 to 546 s each on 16 vCPUs (AMD EPYC, Intel Xeon).", "optB88-vdW single point on a slab, with a search for lower electronic states, 2 runs (76 to 83 atoms): 71 to 82 s each on 16 vCPUs (AMD EPYC).", "RPBE single point on a slab, with a search for lower electronic states, 2 runs (76 to 83 atoms): 54 to 78 s each on 16 vCPUs (AMD EPYC).", "rev-vdW-DF2 force constants of an adsorbate by finite differences in the DFT code, 2 runs (83 atoms): 471 to 539 s each on 16 vCPUs (AMD EPYC)."]}